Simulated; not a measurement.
{"formula": "Rb2MoO2S2", "space_group": "C2/c", "property": "spin–orbit splittings at the band edges", "method": {"name": "r²SCAN with spin–orbit coupling", "program": "dft", "known_error": "In our tests on 11 semiconductors with no atom heavier than tellurium, r²SCAN's split-off energies were typically 5% under the measured ones (in Carrier and Wei, arXiv:cond-mat/0403409), while its gaps are usually too narrow, and its spin splittings have had only one test against measurement (Sakano et al., arXiv:1205.3005)."}, "notes": ["The bands, and so the gap, were made self-consistent with spin–orbit coupling, with no atom moved.", "The crystal has an inversion, which with time reversal keeps every level twofold, so no band's spins are split.", "Coordinates of k are in the reciprocal axes of the conventional cell.", "The remaining notes are on the crystal's structure and ground state.", "The gap in r²SCAN+rVV10 is typically 20 to 30% too narrow, by our tests."], "values": {"r²SCAN_gap_without_the_coupling_eV": 2.32, "r²SCAN_gap_with_the_coupling_eV": 2.31, "valence_top_at": "Γ", "conduction_bottom_at": "near k = (0.18, 0.54, 0.01)", "valence_spin_splitting_meV": 0, "valence_spin_splitting_coefficient_α_eV_Å": 0, "conduction_spin_splitting_meV": 0, "conduction_spin_splitting_coefficient_α_eV_Å": 0}, "structure": {"cell": {"a": 11.172, "b": 7.351, "c": 9.553, "beta": 118.86}, "sites": [["Rb", "8f", 0.2008, 0.0574, 0.3362], ["Mo", "4e", 0, 0.578, 0.25], ["O", "8f", 0.1474, 0.4446, 0.3231], ["S", "8f", 0.0139, 0.2442, 0.9453]], "relaxed_in": "r²SCAN+rVV10", "starting_structure": "a calculated one from the Materials Project"}, "ground_state": {"method": "r²SCAN+rVV10", "program": "dft", "energy_above_hull_meV_per_atom": 0, "magnetic_order": "none"}, "notes_on_the_results": {"notes": ["Without the coupling, neither edge is a threefold level that lies clear of the other bands, so no split-off energy is given."]}, "run_times": {"this_property": ["r²SCAN single point (14 atoms, 36 k-points): 11 s on 4 vCPUs (AMD EPYC).", "r²SCAN single point (14 atoms, 128 k-points): 9 s on 16 vCPUs (AMD EPYC).", "r²SCAN single point with band energies (14 atoms, 36 k-points, bands at 48 k-points): 8 s on 16 vCPUs (AMD EPYC).", "r²SCAN single point with band energies, 2 runs (14 atoms, 36 k-points): 14 s (bands at 15 k-points) and 19 s (bands at 34 k-points) on 4 vCPUs (AMD EPYC).", "r²SCAN+SOC single point with band energies (14 atoms, 36 k-points, with a search for the band edges over many further k-points): 14 s on 16 vCPUs (AMD EPYC).", "Together these used 11 vCPU-minutes."]}}